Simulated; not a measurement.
{"formula": "PrNi3", "space_group": "R-3m", "property": "magnetic moments under pressure", "method": {"name": "r²SCAN, from cells of slightly less and more volume with the shape and atoms relaxed, at 0 K", "program": "our DFT code", "known_error": "In our tests of r²SCAN on three strongly magnetic metals, the net moment's fall with pressure was within 12% of the measured one in two of them, but three times too small in YFe₂, and in 29 crystals whose d ln m/d ln V was 1 or more, another meta-GGA found no magnetic order in half, and typically differed by a factor of two in the rest; none of those tests used our PAW files with 4f in the core."}, "notes": ["The remaining notes are on the crystal's structure and ground state.", "Pr is calculated as trivalent, with its 4f electrons held in the core, so their moment and levels are left out. Its PAW file is pslibrary's, regenerated with an added f projector that was set by agreement with VASP."], "caution": "The crystal's structure or ground state is in some doubt; see the notes after the results.", "values": {"log_moment_slope_with_log_volume": 3.04, "hydrostatic_bulk_modulus_GPa": 129}, "structure": {"cell": {"a": 5.025, "c": 24.666}, "sites": [["Pr", "3a", 0, 0, 0], ["Pr", "6c", 0, 0, 0.1385], ["Ni", "3b", 0, 0, 0.5], ["Ni", "6c", 0, 0, 0.3328], ["Ni", "18h", 0.1661, 0.8339, 0.413]], "relaxed_in": "r²SCAN", "starting_structure": "a calculated one from the Materials Project"}, "ground_state": {"method": "r²SCAN", "program": "our DFT code", "energy_above_hull_meV_per_atom": 6, "magnetic_order_without_4f_moments": "ferromagnetic", "kind_of_order_is_decided_in_this_method": false}, "notes_on_the_results": {"notes": ["With 2% less and more volume (steps of 0.02 in ln V), and the shape and atoms relaxed, in the same magnetic order, the pressure changes by +2.69 and −2.45 GPa, which is a bulk modulus of 129 GPa. Each 1% of volume changes a by 0.32% and c by 0.37%.", "The integral of the spin density's size, which is 0.25 μB per atom, changes by −6.13% when squeezed and by +6.03% when stretched, so d ln m/d ln V is 3.04. The net moment changes by −0.029 and +0.029 μB per formula unit.", "The remaining notes are on the crystal's structure and ground state.", "The magnetic order is undecided, since the lowest states are too close to rank with confidence. DFT often gives a metal weak moments, outside its 4f shells, that the real one lacks, so this one's may not be real. In the real crystal, ordered 4f spins can induce such weak moments, and set their order."]}, "run_times": {"this_property": ["Our DFT code, r²SCAN relaxation in a fixed cell, 5 runs (12 atoms, 500 k-points, spin-polarised): from 20 s (1 step) to 36 s (4 steps) on 16 vCPUs (AMD EPYC), summing to 2.3 min."]}}